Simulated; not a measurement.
{"formula": "BaSr2GeO", "space_group": "P4/mmm", "property": "relaxed structure and formation energy", "method": {"name": "r²SCAN+rVV10", "program": "dft"}, "notes": ["A learned potential took the relaxation's first steps, and DFT finished it. No distortion of lower symmetry was looked for, except any that an order of spins or orbitals brings, so the crystal may be unstable against one.", "The hull is built from a list of measured and predicted phases of these elements, in the same method. Most of those were relaxed by a learned potential and then loosely by DFT, which in a few left the potential's cell as it was.", "Our list of phases has no other structure of this formula, so none was compared."], "caution": "Some of these results are doubtful; see the notes after them.", "values": {"formation_energy_eV_per_atom": -1.563, "energy_above_hull_meV_per_atom": 63, "cohesive_energy_eV_per_atom": 4.17, "band_gap_eV": 0.0, "states_at_fermi_level_per_eV_per_atom": 0.015, "unenhanced_sommerfeld_coefficient_mJ_per_K2_per_mol_of_atoms": 0.03, "density_g_per_cm3": 4.9, "volume_Å3_per_atom": 27.18, "magnetic_order": "none", "dimensions_of_bonding": 3, "is_polar": false, "nearest_neighbours_Å": {"Sr–O": 2.54, "Ba–O": 2.63, "Ba–Ge": 3.59}, "neighbours": {"Ba": "2 O at 2.63 Å (180° apart) and 4 Ge at 3.59 Å", "Sr": "2 O at 2.54 Å (180° apart), 4 Sr at 3.59 Å, 4 Ba at 3.66 Å and 4 Ge at 3.66 Å", "Ge": "4 Ba at 3.59 Å and 8 Sr at 3.66 Å [cuboctahedron]", "O": "4 Sr at 2.54 Å and 2 Ba at 2.63 Å [OSr₄Ba₂ octahedron]"}, "lowest_mixture_of_other_formulas": [{"formula": "Sr3GeO", "space_group": "Pnma", "share_of_atoms": 0.5, "formation_energy_eV_per_atom": -1.638, "structure_is_from": "the Materials Project"}, {"formula": "Ba2Ge", "space_group": "Pnma", "share_of_atoms": 0.3, "formation_energy_eV_per_atom": -0.662, "structure_is_from": "the Materials Project"}, {"formula": "SrO", "space_group": "Fm-3m", "share_of_atoms": 0.2, "formation_energy_eV_per_atom": -3.043, "structure_is_from": "the Materials Project"}], "energy_above_that_mixture_meV_per_atom": 63}, "structure": {"cell": {"a": 5.084, "c": 5.257}, "sites": [["Ba", "1a", 0, 0, 0], ["Sr", "2e", 0, 0.5, 0.5], ["Ge", "1c", 0.5, 0.5, 0], ["O", "1b", 0, 0, 0.5]], "relaxed_in": "r²SCAN+rVV10", "before_relaxation": {"source": "a calculated one from the Alexandria database", "space_group": "P4/mmm", "cell": {"a": 5.14, "c": 5.375}, "sites": [["Ba", "1a", 0, 0, 0], ["Sr", "2e", 0, 0.5, 0.5], ["Ge", "1c", 0.5, 0.5, 0], ["O", "1b", 0, 0, 0.5]]}}, "notes_on_the_results": {"notes": ["The states at the Fermi level are averaged over about 0.1 eV. The mesh of k-points doesn't resolve so few, so they and the Sommerfeld coefficient are only rough.", "The formation energy is relative to bcc Ba, fcc Sr (ferromagnetic in r²SCAN+rVV10, unlike the real metal; the moments lower that metal by about 8 meV per Sr atom), diamond Ge and O₂ molecules.", "No moments survive from a start with parallel spins.", "It has no gap, as the valence and conduction bands overlap, by at least 0.18 eV.", "Its bands, in r²SCAN+rVV10, touch or overlap only slightly, and that functional can close a real gap."], "on_the_method": {"known_error": "On compounds with a large volume per atom in our tests, it missed measured formation enthalpies by 0.06 eV per atom and volumes by 1.7% on average. Its competing phases and elements may have used any of our builds. Put on one zero, their energies agreed within 0.13 meV per atom in nine of ten, but about one magnetic run in fifty ended in another state."}}, "run_times": {"relaxation_and_ground_state": ["The learned potential PET-MAD, first guess at the structure, which DFT may not use (5 atoms): 13 s on 4 vCPUs (AMD EPYC).", "r²SCAN+rVV10 single point, 4 runs (5 atoms): from 6 s (5×5×5 k-mesh, light settings) to 12 s (5×5×5 k-mesh, spin-polarised) on 4 vCPUs (AMD EPYC), summing to 37 s.", "r²SCAN+rVV10 relaxation (5 atoms, 128 k-points, 5 steps): 14 s on 4 vCPUs (AMD EPYC).", "r²SCAN+rVV10 single point with band energies, 4 runs (5 atoms, 144 k-points): from 7 s (bands at 16 k-points) to 12 s (bands at 108 k-points) on 4 vCPUs (AMD EPYC), summing to 35 s.", "r²SCAN+rVV10 single point with band energies (5 atoms, 144 k-points, bands at 487 k-points): 8 s on 16 vCPUs (AMD EPYC).", "Together these used 8.7 vCPU-minutes."]}}